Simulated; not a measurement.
{"fragment": "CH", "formula": "CH", "covered_by": "Al*, 16 in the cell, or 13.8 a nm²", "face": "Al₃Sc(111)", "about": "Part of a network of reactions for the thermal atomic layer deposition of Al3Sc on itself. The slab was cut from the crystal at rev-vdW-DF2's lattice (a = 4.094 Å), and is 7.3 Å thick, with its lowest 50% of atoms held and Al and Sc outermost. In rev-vdW-DF2 it had the lowest surface energy of 9 endings of 5 low-index faces that aren't polar, each in its smallest cell, at chemical potentials midway between those of the film's equilibria with its two neighbouring solids. In rev-vdW-DF2's tests of this slab with Cl, CO and an adatom, a finer k-mesh than the energies' moved an energy of adsorption by up to 0.03 eV (2.3%), a wider cell (where the site was the same) by 0.04 eV (2.8%), and more held layers by 0.11 eV (7.6%), where the percentages are of those energies' mean size.", "method": "Plane-wave PAW DFT in our DFT code. rev-vdW-DF2 made the structures and vibrations, from starts that learned potentials proposed, and r²SCAN+rVV10, optB88-vdW and RPBE are single points on those structures. optB88-vdW is close kin to rev-vdW-DF2, so their agreement shows little. RPBE has no dispersion, so it binds large fragments too weakly, to the slab and to each other. A star marks what is adsorbed. Energies are electronic, with no zero-point energy unless they say so. PET-MAD ran with D3 dispersion. The slab is Al48Sc16, with its lowest 32 atoms held, in a cell of 1.16 nm² by 25 Å, with a dipole correction. Its k-mesh is 2×2 shifted for structures and 3×3 shifted for energies, which are extrapolated from a Gaussian smearing of 0.2 eV. Each energy had a search for lower electronic states. rev-vdW-DF2's also tested for a magnet, and the other methods have spin only where it found one. In a bond or a structure the slab's atoms are marked (s) and the layer's (l), and z is from the slab's highest atom under the layer alone. Atoms count as bonded within 1.22 times the sum of their covalent radii plus 0.1 Å, and hollows of different stacking aren't told apart. Wavenumbers are with the slab held still, so by the reduced mass the stretch of a bond to one of its atoms is too low, by up to about half where that atom is much the lighter. The layer is held still too, so the stretch of a heavy atom's bond to one of its light atoms can be several times too low. The layer serves as the surface. Its atoms stay near their places in the lowest arrangement found in which all touch the slab, and none of the slab's moves by over about 1.8 Å. Each energy is taken against that layer alone. Whatever the equation names is added to the whole layer. Whether such a layer would form, or last at a process's temperature, isn't tested here.", "the_layer_alone_in_rev-vdW-DF2": {"copies_by_their_bonds": {"Al to 2 Al and 1 Sc": 12, "Al to 3 Al": 4}, "contacts_of_bonding_length_between_copies": {"Al–Al": 48}}, "known_errors": ["Against 9 binding energies of H, O and small molecules on Ru, Rh and Ir, derived from measurements, the mean absolute error was 0.33 eV (29% of the mean size) in rev-vdW-DF2, 0.49 (43%) in r²SCAN+rVV10, 0.33 (29%) in optB88-vdW and 0.29 (25%) in RPBE. In rev-vdW-DF2, all of them were too strong. RPBE's error is mostly that of NH₃ and two alkanes, which it binds too weakly or not at all. In rev-vdW-DF2, 7 differences between them of over 0.2 eV (0.61 on average) were 25% off, and 100% had the right sign. So rev-vdW-DF2 missed our pass mark (0.2 eV and 25%, with differences under 50% off and 85% right in sign). Trends between faces are barely tested. No measured case had a halogen, a precursor or a large ligand, or was on Mo or a compound.", "That check is of clean faces. Among spectators only two values were checked, water's binding among O on Ru and CO's barrier to burning among O on Rh (with 0.44 of a layer, against the measured 0.5), and the mean absolute error was 0.18 eV (20% of the mean size) in rev-vdW-DF2, 0.33 (37%) in r²SCAN+rVV10, 0.18 (21%) in optB88-vdW and 0.27 (30%) in RPBE. These are too few for a pass.", "A lower arrangement may exist. A fragment that is no step's reactant has seldom had such a start.", "Of 161 random states and tops on covered faces, a search twice as long from another seed found one lower by over 0.1 eV for 29 (18%), by 1.12 eV at most, and only a higher one for 25. It found one for 1 of the 2 that had none.", "In 14 random cases with no spin in the narrower cells, VASP's r²SCAN+rVV10 gave the saddles' heights over their two ends within 0.008 eV of this program's on average (1.0% of their mean size), and 0.04 eV at worst."], "search": "The learned potential PET-MAD relaxed 32 starts, and then 16 changes to the lowest. Another learned potential relaxed the lowest again, with more starts. DFT relaxed 4 of the proposed structures.", "reaction": "CH4(g) → CH* + 1.5 H2(g)", "its_energy_eV": {"covered": {"rev-vdW-DF2": 0.66, "r²SCAN+rVV10": 0.62, "optB88-vdW": 0.56, "RPBE": 1.16, "range": "0.60 eV, 80% of their mean size (0.10 eV without RPBE)", "signs": "agree"}, "clean": {"rev-vdW-DF2": 1.3, "r²SCAN+rVV10": 1.31, "optB88-vdW": 1.21, "RPBE": 1.73}}, "rise_from_the_clean_face_eV": {"rev-vdW-DF2": -0.64, "r²SCAN+rVV10": -0.7, "optB88-vdW": -0.65, "RPBE": -0.58, "range": "0.12 eV, 19% of their mean size (0.06 eV without RPBE)", "signs": "agree"}, "in_rev-vdW-DF2": {"bonded": "C to 3 Al and 1 Sc", "bonded_on_the_clean_face": "C to 3 Al and 1 Sc", "bonds_to_the_slab_Å": {"C1–Al(l)": [2.0, 2.0, 2.0], "C1–Sc(s)": [2.73]}, "own_bonds_Å": {"C1–H2": 1.11}, "bader_charge_e": -2.09, "bader_charges_e": {"C1": -2.13, "H2": 0.04}, "work_function_eV": {"the_layer_alone": 4.29, "with_it": 4.15}, "wavenumbers_cm-1": "308 533 536 596 610 2910", "structure_Å": "C1 0.00 0.00 2.77; H2 0.01 0.00 3.88; Sc(s) 0.00 0.00 0.05; Al(l) -1.69 0.97 2.33; Al(l) -0.02 -1.95 2.32; Al(l) 1.68 0.99 2.32"}, "run_times": ["a search for a fragment's layers with the learned potential PET-MAD (84 atoms): 1,716 s on 16 vCPUs (AMD EPYC).", "anneals by molecular dynamics, and relaxations with a learned potential, and not DFT (80 atoms): 52 s on one shared H100.", "relaxations with a learned potential, and not DFT, 2 runs (80 to 82 atoms): 1 to 4 s each on one shared H100.", "rev-vdW-DF2 relaxation of a slab in our DFT code, 8 runs (80 to 82 atoms): 34 to 60 s each on 16 vCPUs (AMD EPYC, Intel Xeon).", "rev-vdW-DF2 single point on a slab in our DFT code, with a search for lower electronic states, 3 runs (80 to 82 atoms): 14 to 259 s each on 16 vCPUs (AMD EPYC, Intel Xeon).", "a search for a fragment's poses with the learned potential PET-MAD (82 atoms): 114 s on 16 vCPUs (Intel Xeon).", "r²SCAN+rVV10 single point on a slab in our DFT code, with a search for lower electronic states, 2 runs (80 to 82 atoms): 101 to 138 s each on 16 vCPUs (AMD EPYC, Intel Xeon).", "optB88-vdW single point on a slab in our DFT code, with a search for lower electronic states, 2 runs (80 to 82 atoms): 38 to 40 s each on 16 vCPUs (AMD EPYC, Intel Xeon).", "RPBE single point on a slab in our DFT code, with a search for lower electronic states, 2 runs (80 to 82 atoms): 28 to 32 s each on 16 vCPUs (AMD EPYC).", "rev-vdW-DF2 force constants of an adsorbate by finite differences in our DFT code (82 atoms): 164 s on 16 vCPUs (AMD EPYC)."]}